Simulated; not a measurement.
{"material": "amorphous SiO₂/largely crystalline HfO₂ with an oxide layer of 50% Nb and 50% Zr", "family": "dipole layers between amorphous silica and largely crystalline hafnia", "design": {"dopant": "Nb", "codopant": "Zr", "share": 50}, "added_cations_1e14_per_cm2": {"Nb": 3.63, "Zr": 3.63}, "method": "Learned potentials made this structure. NEP89 quenched the two films, and PET-MAD relaxed them, and then, with every mass set to 25 u, melted the middle of the stack at 5000 K, held it at 3200 K for 4.5 ps, cooled it to 1400 K in 9 ps and then to 100 K, and relaxed it. r²SCAN at 500 eV (PAW, Γ point, dipole correction) then relaxed it for up to 12 steps, towards 0.12 eV/Å. Atoms tagged 0 stayed where the potentials put them, and those tagged 2 moved as one body. The undoped stacks' and crystalline oxides' values were calculated beforehand in the DFT code, with the same PAW files. A threshold shift is the vacuum step of a blank, which is the same stack with a layer of HfO₂, less this stack's.", "check_against_measurements": "This method missed its check: for six elements, differences between mean shifts were 0.32 V off, where 0.25 was allowed and predicting no change gives 0.44. That supports a large change's direction, and not its size. The other quantities are unchecked. No measured shift was compared for Nb. No measured shift was compared for Zr.", "limits": "There is no silicon channel, gate metal or fixed charge, and the layer was put at the interface by hand. The potentials have no explicit long-range electrostatics. PET-MAD's energies favour large dipoles more than r²SCAN's do, so it probably exaggerates differences between layers. The slab's free faces can set its gap. The melt's height is fixed by an assumed volume for each oxide, which the added thickness mostly repeats.", "note": "This is one small glass. Its step scatters from glass to glass by 0.6 to 1.2 V, depending on the layer, so only the mean of many is a prediction. A state's shares are as the DFT code divides it among the atoms, and another division would give other shares.", "zero_of_the_shifts": "The blank only adds HfO₂ to HfO₂, which should shift nothing, yet its vacuum step lies 0.26 ± 0.05 V from that of the stack with no layer, for an unknown cause. So the zero of these shifts is unsure by about that much, and those from the blank were mostly more negative than the measured ones. This layer's mean shift is negative from the blank and positive from the stack with no layer, so the calculation doesn't show which way it moves a threshold.", "threshold_shift_of_all_cells_V": {"mean": -0.132, "standard_error": 0.067, "cells": 126, "mean_from_the_stack_with_no_layer": 0.133}, "r2SCAN": {"vacuum_step_hafnia_less_silica_eV": -1.747, "slab_gap_eV": 3.329, "highest_filled_state_shares": {"O": 0.94, "Si": 0.05, "Hf": 0.0, "Zr": 0.0, "Nb": 0.0}, "lowest_empty_state_shares": {"O": 0.31, "Si": 0.0, "Hf": 0.02, "Zr": 0.11, "Nb": 0.56}, "threshold_shift_V": 0.12, "largest_force_left_eV_per_angstrom": 0.062, "dopants": {"Nb": {"effective_coordination_number": 4.26, "oxygen_bond_angstrom": 1.885, "share_of_its_oxygens_on_Si": 0.0, "share_of_its_oxygens_on_Hf": 0.5}, "Zr": {"effective_coordination_number": 4.63, "oxygen_bond_angstrom": 2.046, "share_of_its_oxygens_on_Si": 0.24, "share_of_its_oxygens_on_Hf": 0.38}}, "Si_O_Si_bridges": 47, "oxygens_on_one_Si": 3, "O_O_bonds": 0}, "structure_from_the_learned_potentials": {"cell_angstrom": [10.5, 10.5, 30.0], "elements": "O O O Si O Si Si Si O O O O O O Si O Si Si O O O O O O Si O Si O O Si Si Si O Si O O O Si Si O O O O O O O O Si O O O Si O Si O O O O O O Si O Si O Si O Si O Si O Si O O O O O O O Hf O O O O O O Hf Hf Hf O Hf O Hf O O Hf O O O O O O O O O O Hf O O Hf O O O O Hf O Hf Hf O O O O Hf O Hf O O Hf O O O Hf Hf O O Hf Hf Hf Hf O Hf Hf O O Hf Zr O O O Zr O O Nb Nb O O Nb O O O Zr O O O O O O O Nb O Zr", "tags": "10100011111111100111100011000101010111110011101110101110000000100111000011211211212212221111122212121121122211221111222221211221111121222221222111111111111111111111111111", "positions_angstrom": [[5.569, 7.713, 11.629], [4.009, 0.845, 6.005], [1.358, 1.451, 12.365], [4.506, 9.771, 6.12], [3.148, 3.468, 6.472], [2.521, 4.906, 7.068], [3.098, 4.894, 9.984], [9.101, 2.956, 9.512], [4.304, 9.941, 12.266], [9.606, 5.587, 10.996], [9.19, 2.251, 12.733], [9.305, 9.814, 13.049], [1.75, 5.517, 10.599], [8.247, 7.342, 12.469], [4.9, 2.626, 12.525], [4.399, 2.02, 8.365], [7.486, 9.611, 6.311], [3.87, 2.045, 9.922], [5.098, 2.438, 10.915], [3.067, 0.773, 10.502], [7.095, 9.736, 12.125], [7.993, 0.663, 6.17], [10.472, 0.589, 6.554], [8.596, 8.468, 5.897], [5.569, 9.348, 11.565], [7.051, 5.86, 10.575], [9.773, 7.464, 6.453], [3.448, 8.718, 5.408], [9.188, 4.302, 8.582], [2.838, 0.452, 12.134], [3.411, 1.947, 7.067], [8.191, 5.913, 11.709], [0.634, 7.739, 5.563], [0.272, 2.539, 12.023], [2.069, 1.305, 7.725], [1.898, 9.564, 12.388], [0.677, 6.91, 12.545], [8.56, 8.882, 11.989], [0.562, 5.505, 11.703], [7.876, 3.046, 10.588], [2.666, 6.396, 6.36], [0.243, 10.16, 8.95], [9.165, 8.736, 10.471], [2.878, 3.318, 10.15], [0.644, 4.085, 12.519], [9.349, 5.873, 6.38], [5.718, 9.838, 10.022], [1.782, 8.019, 11.941], [1.232, 8.114, 10.342], [8.902, 1.745, 8.448], [6.573, 2.326, 12.902], [9.834, 4.478, 7.093], [4.433, 5.553, 10.638], [7.858, 3.116, 12.21], [10.415, 2.672, 10.427], [1.863, 9.152, 7.249], [10.144, 7.732, 8.029], [6.03, 9.548, 5.538], [9.42, 3.087, 6.288], [0.948, 4.583, 7.242], [9.185, 1.55, 6.848], [3.348, 5.159, 8.426], [5.636, 6.612, 10.444], [7.209, 9.273, 7.874], [2.166, 7.961, 6.134], [3.742, 1.63, 13.025], [10.458, 8.627, 9.441], [7.878, 4.658, 12.718], [1.078, 0.036, 7.61], [4.611, 9.432, 7.717], [5.838, 8.989, 8.672], [5.655, 7.423, 9.06], [0.551, 2.624, 19.039], [6.24, 6.576, 18.381], [1.709, 4.282, 24.539], [8.894, 8.838, 18.009], [0.573, 0.772, 20.822], [4.148, 0.772, 24.589], [10.048, 0.885, 18.959], [2.326, 5.941, 15.053], [1.744, 2.535, 22.582], [8.72, 5.912, 19.048], [1.708, 0.782, 24.536], [6.961, 7.776, 24.54], [3.177, 0.753, 20.773], [5.586, 4.276, 23.066], [0.337, 4.278, 23.064], [8.254, 6.025, 24.164], [3.298, 2.344, 18.821], [7.237, 2.531, 20.454], [8.438, 7.907, 20.517], [2.278, 6.074, 20.554], [8.318, 0.617, 20.102], [4.151, 4.274, 24.59], [5.585, 0.774, 23.067], [9.398, 0.777, 24.592], [5.787, 9.554, 19.119], [1.746, 9.526, 22.582], [8.422, 4.155, 20.804], [9.401, 4.276, 24.589], [0.532, 8.766, 15.748], [3.192, 7.981, 20.468], [9.717, 2.529, 22.774], [5.878, 2.536, 18.984], [0.672, 7.754, 20.942], [8.252, 9.524, 24.165], [9.722, 9.53, 22.776], [4.469, 2.524, 22.776], [7.163, 9.46, 20.527], [0.651, 9.418, 18.96], [6.996, 6.027, 22.58], [9.72, 6.027, 22.77], [5.426, 4.244, 17.097], [4.28, 4.116, 18.786], [5.889, 7.674, 20.882], [9.868, 4.277, 19.439], [8.251, 2.526, 24.166], [4.47, 9.523, 22.774], [6.997, 9.521, 22.583], [6.96, 4.278, 24.536], [1.71, 7.775, 24.533], [4.632, 0.818, 19.255], [1.747, 6.023, 22.577], [9.995, 7.538, 19.225], [3.109, 4.184, 20.619], [4.471, 6.024, 22.773], [0.335, 0.78, 23.066], [5.892, 0.845, 20.96], [3.267, 9.862, 18.585], [5.901, 4.393, 20.702], [2.007, 9.579, 20.485], [2.007, 2.502, 20.481], [9.402, 7.775, 24.586], [7.679, 1.938, 15.462], [0.338, 7.776, 23.061], [5.589, 7.774, 23.066], [3.002, 6.024, 24.162], [3.0, 2.526, 24.165], [4.15, 7.774, 24.59], [7.129, 6.054, 20.391], [3.002, 9.523, 24.164], [6.994, 2.525, 22.583], [6.958, 0.775, 24.536], [4.502, 7.941, 18.761], [7.002, 2.808, 17.037], [0.865, 5.897, 19.128], [6.008, 10.311, 14.477], [4.507, 4.108, 13.074], [1.703, 9.8, 16.97], [2.641, 7.655, 17.479], [5.324, 6.172, 15.063], [9.223, 8.409, 16.234], [4.978, 10.098, 15.973], [7.781, 4.623, 16.46], [8.44, 9.903, 15.542], [6.538, 5.985, 16.519], [10.39, 6.7, 17.043], [0.604, 4.222, 21.014], [5.148, 8.439, 16.781], [3.85, 5.87, 13.762], [2.578, 4.673, 17.523], [3.161, 10.328, 15.68], [0.354, 0.703, 17.164], [5.462, 0.98, 17.138], [3.119, 7.208, 12.472], [7.839, 7.178, 15.794], [3.915, 6.051, 19.253], [1.749, 6.158, 16.84], [8.507, 2.694, 18.585], [7.86, 0.521, 13.999]]}, "structure_after_r2SCAN": {"cell_angstrom": [10.5, 10.5, 30.0], "elements": "O O O Si O Si Si Si O O O O O O Si O Si Si O O O O O O Si O Si O O Si Si Si O Si O O O Si Si O O O O O O O O Si O O O Si O Si O O O O O O Si O Si O Si O Si O Si O Si O O O O O O O Hf O O O O O O Hf Hf Hf O Hf O Hf O O Hf O O O O O O O O O O Hf O O Hf O O O O Hf O Hf Hf O O O O Hf O Hf O O Hf O O O Hf Hf O O Hf Hf Hf Hf O Hf Hf O O Hf Zr O O O Zr O O Nb Nb O O Nb O O O Zr O O O O O O O Nb O Zr", "tags": "10100011111111100111100011000101010111110011101110101110000000100111000011211211212212221111122212121121122211221111222221211221111121222221222111111111111111111111111111", "positions_angstrom": [[5.658, 7.678, 11.654], [4.009, 0.845, 6.005], [1.463, 1.476, 12.339], [4.506, 9.771, 6.12], [3.148, 3.468, 6.472], [2.521, 4.906, 7.068], [3.159, 4.891, 9.987], [9.15, 2.954, 9.498], [4.419, 9.932, 12.307], [9.697, 5.589, 10.974], [9.302, 2.254, 12.683], [9.509, 9.782, 12.827], [1.816, 5.529, 10.582], [8.334, 7.322, 12.449], [5.033, 2.595, 12.49], [4.399, 2.02, 8.365], [7.486, 9.611, 6.311], [3.94, 2.036, 9.93], [5.211, 2.39, 10.881], [3.162, 0.751, 10.504], [7.217, 9.696, 12.044], [7.993, 0.663, 6.17], [10.472, 0.589, 6.554], [8.596, 8.468, 5.897], [5.66, 9.331, 11.574], [7.127, 5.857, 10.552], [9.773, 7.464, 6.453], [3.448, 8.718, 5.408], [9.188, 4.302, 8.582], [2.939, 0.452, 12.136], [3.411, 1.947, 7.067], [8.281, 5.902, 11.678], [0.634, 7.739, 5.563], [0.38, 2.556, 11.974], [2.069, 1.305, 7.725], [1.998, 9.576, 12.391], [0.756, 6.93, 12.533], [8.646, 8.828, 11.887], [0.647, 5.524, 11.697], [7.943, 3.05, 10.585], [2.666, 6.396, 6.36], [0.243, 10.16, 8.95], [9.152, 8.636, 10.36], [2.97, 3.318, 10.206], [0.721, 4.096, 12.493], [9.349, 5.873, 6.38], [5.737, 9.819, 10.029], [1.85, 8.044, 11.906], [1.263, 8.141, 10.325], [8.902, 1.745, 8.448], [6.691, 2.309, 12.882], [9.834, 4.478, 7.093], [4.508, 5.541, 10.64], [7.955, 3.116, 12.198], [10.489, 2.684, 10.385], [1.863, 9.152, 7.249], [10.144, 7.732, 8.029], [6.03, 9.548, 5.538], [9.42, 3.087, 6.288], [0.948, 4.583, 7.242], [9.185, 1.55, 6.848], [3.348, 5.159, 8.426], [5.71, 6.603, 10.431], [7.209, 9.273, 7.874], [2.166, 7.961, 6.134], [3.855, 1.634, 13.01], [10.488, 8.616, 9.409], [7.977, 4.656, 12.702], [1.078, 0.036, 7.61], [4.611, 9.432, 7.717], [5.838, 8.989, 8.672], [5.655, 7.423, 9.06], [0.997, 2.571, 18.834], [6.68, 6.526, 18.179], [2.187, 4.228, 24.323], [9.304, 8.8, 17.816], [1.03, 0.719, 20.612], [4.626, 0.719, 24.373], [10.486, 0.837, 18.755], [2.71, 5.921, 14.877], [2.222, 2.481, 22.366], [9.164, 5.857, 18.876], [2.186, 0.728, 24.319], [7.439, 7.722, 24.324], [3.628, 0.701, 20.571], [6.064, 4.222, 22.85], [0.816, 4.225, 22.848], [8.732, 5.971, 23.948], [3.733, 2.293, 18.617], [7.693, 2.479, 20.24], [8.89, 7.866, 20.317], [2.718, 6.028, 20.334], [8.768, 0.56, 19.887], [4.629, 4.221, 24.374], [6.064, 0.72, 22.851], [9.877, 0.724, 24.375], [6.222, 9.504, 18.91], [2.224, 9.473, 22.365], [8.891, 4.08, 20.615], [9.88, 4.223, 24.373], [0.922, 8.711, 15.534], [3.645, 7.937, 20.27], [10.195, 2.476, 22.558], [6.32, 2.513, 18.779], [1.131, 7.693, 20.718], [8.73, 9.471, 23.949], [10.2, 9.476, 22.56], [4.947, 2.471, 22.56], [7.616, 9.41, 20.306], [1.086, 9.373, 18.75], [7.474, 5.973, 22.364], [10.198, 5.973, 22.554], [5.822, 4.223, 16.871], [4.696, 4.074, 18.562], [6.346, 7.628, 20.673], [10.312, 4.22, 19.235], [8.729, 2.473, 23.95], [4.949, 9.47, 22.557], [7.475, 9.467, 22.366], [7.439, 4.225, 24.32], [2.188, 7.722, 24.317], [5.073, 0.774, 19.051], [2.225, 5.97, 22.361], [10.422, 7.494, 19.007], [3.562, 4.136, 20.405], [4.949, 5.971, 22.557], [0.813, 0.726, 22.85], [6.356, 0.796, 20.744], [3.698, 9.819, 18.368], [6.368, 4.344, 20.509], [2.461, 9.53, 20.263], [2.459, 2.453, 20.266], [9.88, 7.721, 24.37], [8.058, 1.871, 15.32], [0.816, 7.722, 22.845], [6.067, 7.72, 22.85], [3.48, 5.97, 23.946], [3.479, 2.472, 23.949], [4.629, 7.72, 24.374], [7.573, 6.006, 20.181], [3.48, 9.469, 23.948], [7.472, 2.471, 22.367], [7.436, 0.722, 24.32], [4.948, 7.881, 18.57], [7.423, 2.814, 16.858], [1.306, 5.842, 18.899], [6.322, 10.288, 14.339], [4.69, 4.101, 12.992], [2.088, 9.736, 16.758], [3.038, 7.586, 17.306], [5.698, 6.168, 14.841], [9.615, 8.354, 16.034], [5.339, 10.032, 15.836], [8.183, 4.592, 16.281], [8.798, 9.826, 15.344], [6.909, 5.958, 16.298], [10.777, 6.684, 16.882], [1.072, 4.186, 20.796], [5.545, 8.34, 16.59], [4.176, 5.943, 13.544], [3.015, 4.637, 17.337], [3.54, 10.246, 15.476], [0.766, 0.654, 16.955], [5.826, 0.931, 16.969], [3.2, 7.233, 12.343], [8.247, 7.108, 15.598], [4.361, 6.0, 19.057], [2.138, 6.101, 16.668], [8.952, 2.65, 18.392], [8.162, 0.491, 13.85]]}, "run_times": ["melt and quench of 2 cells with the learned potential PET-MAD, 64 runs (170 atoms): 2,002 to 7,638 s each on 4 vCPUs (AMD EPYC, Intel Xeon).", "r²SCAN relaxation, 128 runs (170 atoms): 120 to 1,322 s each on 16 vCPUs (AMD EPYC, Intel Xeon).", "HSE06 single point, 4 runs (170 atoms): 693 to 792 s each on 16 vCPUs (AMD EPYC)."]}